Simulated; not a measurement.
{"formula": "SrMgPd2Ga2", "space_group": "P-3m1", "property": "relaxed structure and formation energy", "method": {"name": "r²SCAN", "program": "dft", "known_error": "On alloys and other crystals with few anions or none in our tests, it missed measured formation enthalpies by 0.05 eV per atom and volumes by 1.5% on average. Its competing phases and elements may have used one too. Put on one zero, their energies agreed within 0.13 meV per atom in nine of ten, but about one magnetic run in fifty ended in another state."}, "notes": ["A learned potential took the relaxation's first steps, and DFT finished it. No distortion of lower symmetry was looked for, except any that an order of spins or orbitals brings, so the crystal may be unstable against one.", "The hull is built from a list of measured and predicted phases of these elements, in the same method. Most of those were relaxed by a learned potential and then loosely by DFT, which in a few left the potential's cell as it was.", "In our tests the cohesive energies of 22 transition metals missed by 0.4 eV per atom on average, and a compound carries its elements' errors in proportion.", "The states at the Fermi level are averaged over about 0.1 eV.", "Our list of phases has no other structure of this formula, so none was compared."], "values": {"formation_energy_eV_per_atom": -0.704, "energy_above_hull_meV_per_atom": 6, "cohesive_energy_eV_per_atom": 3.6, "band_gap_eV": 0.0, "states_at_fermi_level_per_eV_per_atom": 0.47, "unenhanced_sommerfeld_coefficient_mJ_per_K2_per_mol_of_atoms": 1.1, "density_g_per_cm3": 6.28, "volume_Å3_per_atom": 20.45, "magnetic_order": "none", "dimensions_of_bonding": 3, "is_polar": false, "nearest_neighbours_Å": {"Pd–Ga": 2.55, "Mg–Pd": 2.81, "Sr–Ga": 3.38}, "neighbours": {"Sr": "6 Ga at 3.38 Å, 6 Pd at 3.53 Å and 2 Mg at 3.67 Å", "Mg": "6 Pd at 2.81 Å, 6 Ga at 2.92 Å and 2 Sr at 3.67 Å", "Pd": "4 Ga (3 at 2.55 and 1 at 2.65 Å), 3 Mg at 2.81 Å, 3 Pd at 3.51 Å and 3 Sr at 3.53 Å", "Ga": "4 Pd (3 at 2.55 and 1 at 2.65 Å), 3 Mg at 2.92 Å and 3 Sr at 3.38 Å"}, "shortest_distances_of_other_pairs_Å": {"Ga–Ga": 3.83}, "lowest_mixture_of_other_formulas": [{"formula": "SrGa2", "space_group": "P6/mmm", "share_of_atoms": 0.333, "formation_energy_eV_per_atom": -0.602, "structure_is_from": "the Materials Project"}, {"formula": "MgPd", "space_group": "Pm-3m", "share_of_atoms": 0.333, "formation_energy_eV_per_atom": -0.717, "structure_is_from": "the Materials Project"}, {"formula": "SrPd3Ga2", "space_group": "P6/mmm", "share_of_atoms": 0.333, "formation_energy_eV_per_atom": -0.812, "structure_is_from": "OQMD"}], "energy_above_that_mixture_meV_per_atom": 6}, "structure": {"cell": {"a": 4.396, "c": 7.331}, "sites": [["Sr", "1a", 0, 0, 0], ["Mg", "1b", 0, 0, 0.5], ["Pd", "2d", "1/3", "2/3", 0.3346], ["Ga", "2d", "1/3", "2/3", 0.696]], "relaxed_in": "r²SCAN", "before_relaxation": {"source": "a calculated one from the Alexandria database", "space_group": "P-3m1", "cell": {"a": 4.426, "c": 7.382}, "sites": [["Sr", "1a", 0, 0, 0], ["Mg", "1b", 0, 0, 0.5], ["Pd", "2d", "1/3", "2/3", 0.3321], ["Ga", "2d", "1/3", "2/3", 0.7002]]}}, "notes_on_the_results": {"notes": ["The formation energy is relative to fcc Sr (ferromagnetic in r²SCAN, unlike the real metal; the moments lower it by about 8 meV per atom), hcp Mg, fcc Pd (ferromagnetic in r²SCAN, unlike the real metal; the moments lower it by about 10 meV per atom) and α-Ga.", "No lower state came from starting with parallel spins."]}, "run_times": {"relaxation_and_ground_state": ["The learned potential PET-MAD, first guess at the structure, which DFT may not use (6 atoms): 12 s on 4 vCPUs (AMD EPYC).", "r²SCAN single point, 5 runs (6 atoms): from 8 s (320 k-points, light settings) to 13 s (847 k-points) on 4 vCPUs (AMD EPYC), summing to 54 s.", "r²SCAN relaxation (6 atoms, 375 k-points, 6 steps): 20 s on 4 vCPUs (AMD EPYC).", "r²SCAN relaxation (6 atoms, 847 k-points, 5 steps): 13 s on 16 vCPUs (AMD EPYC).", "r²SCAN single point with band energies (6 atoms, 450 k-points, bands at 237 k-points): 23 s on 4 vCPUs (AMD EPYC).", "Together these used 11 vCPU-minutes."]}}